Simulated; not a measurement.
{"formula": "Y4Zn3Sn", "space_group": "R-3m", "property": "Mössbauer parameters", "of": {"nucleus": "119Sn"}, "method": {"name": "r²SCAN", "program": "dft", "known_error": "In our tests its isomer shifts missed 27 measured ones by 0.12 mm/s on average, and its splittings were typically a quarter off, and too large for tin(II)."}, "notes": ["The parameters are for atoms at rest. Velocities are for the γ ray of 23.87 keV. The splitting has the sign of eQVzz, for the excited level's tabulated quadrupole moment Q of −132 mb (Stone, IAEA, INDC(NDS)-0833, 2021).", "The isomer shift is against CaSnO₃ or SnO₂, from the density at the nucleus by a straight line that is fitted to the measured shifts of 27 sites. How well it ranks similar crystals hasn't been tested.", "Spin–orbit coupling is left out, which can move the gradients at and beside Sn. In our tests it moved some heavy elements' by next to nothing, and Bi's in Bi₂Se₃ by over half."], "structure": {"cell": {"a": 5.095, "c": 25.252}, "sites": [["Y", "6c", 0, 0, 0.121], ["Y", "6c", 0, 0, 0.3716], ["Zn", "3a", 0, 0, 0], ["Zn", "6c", 0, 0, 0.2549], ["Sn", "3b", 0, 0, 0.5]], "relaxed_in": "r²SCAN", "starting_structure": "a calculated one from the Alexandria database"}, "values": {"sites": {"Sn": {"isomer_shift_mm_per_s": 1.87, "quadrupole_splitting_mm_per_s": -0.11, "Vzz_1e21_V_per_m2": 1.36, "asymmetry": 0, "Vzz_axis": "along c (towards a neighbouring Y)"}}}, "ground_state": {"method": "r²SCAN", "program": "dft", "energy_above_hull_meV_per_atom": 71, "magnetic_order": "none"}, "notes_on_the_results": {"notes": ["By Löwdin's projections, Sn's valence shell holds 1.38 s and 3.40 p electrons, of which the p orbital along the axis of Vzz holds 1.12 electrons, and the two across it 1.14 each on average. These counts move charge from anions to cations, so they compare only between sites with like neighbours, and to about 0.03 electron. In our tests an imbalance of under 0.2 electron followed the gradient poorly. In a few test crystals an s electron was worth about +3.6 mm/s of shift, and a p electron −0.4."]}, "run_times": {"this_property": ["r²SCAN single point with electric field gradients, 2 runs (8 atoms): 8 s (1,323 k-points) and 12 s (2,048 k-points) on 16 vCPUs (AMD EPYC).", "r²SCAN single point (8 atoms, 500 k-points): 19 s on 4 vCPUs (AMD EPYC).", "Together these used 6.6 vCPU-minutes."]}}